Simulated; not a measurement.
{"formula": "YInGeS4", "space_group": "P2_1", "property": "electronic permittivity and Born charges", "method": {"name": "HSE06 perturbation theory, with the ions held, on the structure from r²SCAN+rVV10", "program": "dft", "known_error": "In our tests of HSE06 on 19 crystals without moments, the electronic permittivity was typically 2% from the measured one, and at worst 35% too low."}, "notes": ["The indices and the reflectance, at normal incidence, hold well below the gap and above the vibrations, and the polarisability is by Clausius and Mossotti's relation. A single permittivity is a mean over directions, and the single index and the reflectance follow from the mean electronic permittivity. The principal indices are listed lowest first, and the birefringence is their spread.", "Tensors have x along a and y in the plane of a and b, and a Born tensor is that of the atom at its site's listed position, with a row for each direction of the field. An element's sites are numbered in the structure's order.", "The structure's stability wasn't tested in HSE06.", "The remaining notes are on the crystal's structure and ground state.", "The gap in r²SCAN+rVV10 is typically 20 to 30% too narrow, by our tests."], "structure": {"cell": {"a": 6.434, "b": 6.637, "c": 8.433, "beta": 108.14}, "sites": [["Y", "2a", 0.2287, 0, 0.0527], ["In", "2a", 0.2756, -0.03, 0.5702], ["Ge", "2a", 0.2192, 0.5314, 0.8194], ["S", "2a", 0.0109, 0.2612, 0.7916], ["S", "2a", 0.0276, 0.275, 0.224], ["S", "2a", 0.424, 0.5431, 0.6539], ["S", "2a", 0.4347, 0.5927, 0.0781]], "relaxed_in": "r²SCAN+rVV10", "starting_structure": "a calculated one from the Open Quantum Materials Database"}, "values": {"electronic_permittivity": 6.21, "refractive_index": 2.49, "principal_refractive_indices": [2.44, 2.455, 2.58], "birefringence": 0.14, "reflectance_below_the_gap": 0.183, "electronic_polarisability_Å3_per_formula_unit": 25.9, "electronic_permittivity_tensor": [[6.14, 0, -0.31], [0, 6.03, 0], [-0.31, 0, 6.46]], "born_charges_e": [{"site": "Y", "mean": 3.62, "tensor": [[4.28, -0.18, -0.51], [0.11, 3.5, 0.11], [-0.02, 0.04, 3.08]]}, {"site": "In", "mean": 2.23, "tensor": [[1.57, -0.04, -0.03], [-0.07, 2.28, -0.22], [-0.16, -0.33, 2.82]]}, {"site": "Ge", "mean": 2.64, "tensor": [[2.93, 0.34, 0.09], [0.2, 2.51, 0.17], [0.04, 0.19, 2.47]]}, {"site": "S1", "mean": -2.12, "tensor": [[-2.05, 0.07, 0.22], [0.07, -2.33, 0.34], [0.05, 0.4, -1.98]]}, {"site": "S2", "mean": -2.19, "tensor": [[-2.25, 0.24, 0.33], [0.13, -2.29, 0.24], [0.18, 0.12, -2.02]]}, {"site": "S3", "mean": -2.07, "tensor": [[-2.23, 0.09, 0.01], [0.29, -1.91, 0.48], [0.26, 0.52, -2.07]]}, {"site": "S4", "mean": -2.11, "tensor": [[-2.25, 0.34, -0.11], [0.36, -1.77, -0.28], [-0.35, -0.34, -2.3]]}]}, "ground_state": {"method": "r²SCAN+rVV10", "program": "dft", "energy_above_hull_meV_per_atom": 113, "magnetic_order": "none"}, "run_times": {"this_property": ["HSE06 single point (14 atoms, 18 k-points): 49 s on 16 vCPUs (Intel Xeon).", "HSE06 DFPT permittivity and Born charges with their ground state (14 atoms, 18 k-points, further k-points of its own for the field's response): 4.8 min on 32 vCPUs (Intel Xeon).", "Together these used 2.8 vCPU-hours."]}}